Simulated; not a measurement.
{"material": "ZrO2 with Ce on 6.25% of the cation sites, as a (111) film at +1% biaxial strain", "series": ["Fluorite oxides with 2 Ce on cation sites, in a cell of 32 formula units, as a (111) film at +1% strain: the host changes", "ZrO2 with 2 X on cation sites, in a cell of 32 formula units, as a (111) film at +1% strain: the element X changes", "ZrO2 with 2 Ce on cation sites, in a cell of 32 formula units, as a (111) film: the strain changes"], "method": "Plane-wave PAW DFT in our DFT code, with static nuclei, in a neutral periodic cell of 32 formula units, Zr30Ce2O64. Structures were searched with the learned potential PET-MAD, which also proposed the steps, and relaxed on r²SCAN+rVV10's forces at the k-point (¼, ¼, ¼). Values in r²SCAN, PBEsol and LDA are each relaxed again in that functional, on its own lattice, and HSE06's are single points on the r²SCAN+rVV10 structures. Energies, gaps and charges are taken on four k-points that include Γ, after a search for lower electronic states, which also tries spin in the main method, and in the others if the gap is narrow. A gap is between the last filled and the first empty level there, a defect's included. The smooth cutoff is centred at 570 eV, or 510 eV in HSE06. The film is a bulk cell with no surfaces, whose plane is held at this strain from the same composition's stress-free polar phase (positive is tensile). It can stretch and shear out of that plane. The polar phase's long axis is a, its polar and spacer layers alternate along b, and its polar axis is c. Space groups are those of the pure oxides. The starting state was tested for a plateau by relaxing its atoms further, towards 0.001 eV/Å, and then its cell if they moved, and any fall of over 0.5 meV per formula unit was kept. The reversed states and any minimum on a route weren't tested so. The cations are in one fixed quasi-random arrangement. Coordinations are Hoppe's effective ones, with their weighted bond lengths. The dopants' and vacancies' sites aren't searched again in the reversed state, so it can differ in energy. Uniform reversal is a climbing elastic band on which the rows of anions along c are held in step, as is the ions' net shift along a and b. The atoms are otherwise free. A barrier is its top over the starting state. That top wasn't tested for a second unstable direction, so a lower way may lie beside it. The polarisation is half the charge that a reversal moves along c, by Berry phases. Those phases, and the images' and the reversed state's energies, are at (¼, ¼, ¼). The steepest slope is the field along c at which the band's own path would run downhill throughout. Nothing is relaxed in a field, so it only estimates the intrinsic coercive field. Real films switch by nuclei and moving walls, at lower fields. The free path holds no atoms, and its barrier depends on the cell's size. It was searched with PET-MAD, on which its way between the saddles rests. The other methods have only the saddle that is highest in the main one.", "known_errors": ["The checks against measurements give mean differences, for r²SCAN+rVV10 unless another method is named. Our marks were set beforehand. A value's is in brackets, and changes between compositions or stresses have to be within 50% of their size, with 80% going the right way.", "The polarisation by the tetragonal route, against spontaneous ones inferred from Y-doped HfO2 films: 12% off on 3 values (mark 20%). This met our marks.", "That polarisation, against √3 times the remanent one of (111) HfO2 films with Ce, Y or Zr: 2.1 times as large on 5 values (mark 20%); the changes are 46% off; 2 of 2 go the right way. This missed our marks. A remanent value counts only the part of a film that is polar and switches.", "The steepest slope of a uniform reversal's energy against its polarisation, on the route where it's least, against the coercive fields along c of (111) HfO2 films with Ce, Y or Zr: 7.7 times as large on 5 values (mark 50%). This missed our marks. Films switch by nuclei and moving walls.", "Barriers have no measured values. Other dopants weren't checked, nor the effects of vacancies or strain.", "VASP's r²SCAN+rVV10 differs by 4% on 22 barriers (of 74 meV per formula unit on average).", "In undoped crystals, on 24 barriers (of 106 meV per formula unit on average), the differences from the RPA are 5% for r²SCAN+rVV10, 7% for r²SCAN, 5% for PBEsol, 9% for LDA and 12% for HSE06.", "The free path is searched twice, the second time harder, and the lower sound one is kept. ", "Our DFT code warns that the Berry phases' mesh is coarse, but 2×2×4 k-points changed 15 polarisations by 0.3% at most.", "Another quasi-random arrangement of the dopants changed 48 uniform barriers by 11% on average, and 37 meV per formula unit at most."], "starting_state": {"r²SCAN+rVV10": {"a_b_c_A": [5.31, 5.111, 5.129], "angles_deg": [90.7, 90.7, 90.6], "volume_per_cation_site_A3": 34.79, "by_element": {"Ce": {"coordination": 6.7, "bond_A": 2.271, "bader_charge_e": 2.41}, "Zr": {"coordination": 6.7, "bond_A": 2.154, "bader_charge_e": 2.69}, "O": {"coordination": 3.4, "bond_A": 2.159, "bader_charge_e": -1.34}}, "mean_anion_shifts_from_fluorite_A": {"tetragonal_along_a": 0.357, "polar_along_c": 0.268, "antipolar_along_c": 0.265}, "mean_stress_in_the_plane_GPa": 3.6}, "gap_eV": {"r²SCAN+rVV10": 2.33, "HSE06": 3.93}}, "uniform_reversal": {"by the tetragonal structure": {"motion": "The threefold oxygens go back through their fluorite sites, and the same layers end polar.", "barrier_meV_per_formula_unit": {"r²SCAN+rVV10": 28.5, "r²SCAN": 27.7, "PBEsol": 27.4, "LDA": 24.2, "HSE06": 27.9}, "polarisation_uC_per_cm2": {"r²SCAN+rVV10": 48.3, "r²SCAN": 46.0, "PBEsol": 49.0, "LDA": 50.8}, "steepest_slope_as_a_field_there_and_back_MV_per_cm": {"r²SCAN+rVV10": [8.1, 7.9], "r²SCAN": [8.2, 7.7], "PBEsol": [7.9, 7.7], "LDA": [7.6, 7.4]}, "reversed_state's_energy_meV_per_formula_unit": {"r²SCAN+rVV10": 0.2, "r²SCAN": 0.2, "PBEsol": 0.0, "LDA": -0.1}, "r²SCAN+rVV10": {"tetragonal_minimum": "yes", "polarisation_normal_to_the_film_uC_per_cm2": 27.8, "anions'_mean_travel_against_the_cations_A": 0.536, "effective_charge_of_an_anion_over_that_travel_e": -1.96, "images": {"charge_switched_uC_per_cm2": [0.0, 6.7, 13.3, 19.9, 25.7, 36.8, 48.7, 60.0, 71.1, 76.7, 83.4, 89.9, 96.6], "energy_meV_per_formula_unit": [0.0, 5.2, 16.3, 25.7, 28.4, 21.9, 15.8, 21.5, 27.9, 25.4, 16.2, 5.3, 0.2], "largest_force_left_eV_per_A": 0.03}}, "top": {"r²SCAN+rVV10": {"a_b_c_A": [5.276, 5.126, 5.13], "angles_deg": [90.5, 91.1, 90.9], "volume_per_cation_site_A3": 34.68, "by_element": {"Ce": {"coordination": 7.2, "bond_A": 2.291, "bader_charge_e": 2.42}, "Zr": {"coordination": 6.3, "bond_A": 2.141, "bader_charge_e": 2.69}, "O": {"coordination": 3.2, "bond_A": 2.149, "bader_charge_e": -1.34}}, "mean_anion_shifts_from_fluorite_A": {"tetragonal_along_a": 0.307, "polar_along_c": 0.118, "antipolar_along_c": 0.093}, "mean_stress_in_the_plane_GPa": 2.2}, "gap_eV": {"r²SCAN+rVV10": 2.54, "HSE06": 4.09}}}, "with the layers changing roles": {"motion": "The spacer layers turn polar as the polar ones turn into spacers. Halfway is the Pbcn structure, or the tetragonal one where the antipolar shift vanishes.", "barrier_meV_per_formula_unit": {"r²SCAN+rVV10": 28.7, "r²SCAN": 28.0, "PBEsol": 27.6, "LDA": 24.2, "HSE06": 28.0}, "polarisation_uC_per_cm2": {"r²SCAN+rVV10": 48.4, "r²SCAN": 46.1, "PBEsol": 49.1, "LDA": 50.9}, "steepest_slope_as_a_field_there_and_back_MV_per_cm": {"r²SCAN+rVV10": [8.1, 8.1], "r²SCAN": [7.6, 7.7], "PBEsol": [7.9, 7.8], "LDA": [7.5, 7.6]}, "reversed_state's_energy_meV_per_formula_unit": {"r²SCAN+rVV10": 0.0, "r²SCAN": 0.0, "PBEsol": 0.0, "LDA": 0.0}, "antipolar_shift_near_halfway_A": {"r²SCAN+rVV10": 0.01, "r²SCAN": 0.0, "PBEsol": 0.01, "LDA": 0.01}, "r²SCAN+rVV10": {"polarisation_normal_to_the_film_uC_per_cm2": 27.9, "anions'_mean_travel_against_the_cations_A": 0.537, "effective_charge_of_an_anion_over_that_travel_e": -1.96, "images": {"charge_switched_uC_per_cm2": [0.0, 8.3, 16.5, 26.0, 32.0, 38.2, 45.9, 55.2, 62.3, 71.1, 80.5, 88.6, 96.8], "energy_meV_per_formula_unit": [0.0, 7.5, 21.4, 28.6, 26.3, 21.5, 17.4, 19.1, 24.7, 28.6, 21.2, 7.5, 0.0], "largest_force_left_eV_per_A": 0.07}}, "top": {"r²SCAN+rVV10": {"a_b_c_A": [5.28, 5.125, 5.129], "angles_deg": [90.5, 91.0, 90.8], "volume_per_cation_site_A3": 34.68, "by_element": {"Ce": {"coordination": 7.1, "bond_A": 2.287, "bader_charge_e": 2.42}, "Zr": {"coordination": 6.3, "bond_A": 2.141, "bader_charge_e": 2.69}, "O": {"coordination": 3.2, "bond_A": 2.149, "bader_charge_e": -1.34}}, "mean_anion_shifts_from_fluorite_A": {"tetragonal_along_a": 0.308, "polar_along_c": 0.117, "antipolar_along_c": 0.092}, "mean_stress_in_the_plane_GPa": 2.2}, "gap_eV": {"r²SCAN+rVV10": 2.56, "HSE06": 4.11}}}, "across the cation planes": {"motion": "The threefold oxygens go on through a plane of cations, by the Pbcm structure. That moves charge the opposite way to the other two routes.", "barrier_meV_per_formula_unit": {"r²SCAN+rVV10": 139.2, "r²SCAN": 150.9, "PBEsol": 143.1, "LDA": 143.7, "HSE06": 171.1}, "polarisation_uC_per_cm2": {"r²SCAN+rVV10": 69.9, "r²SCAN": 71.5, "PBEsol": 69.8, "LDA": 69.8}, "steepest_slope_as_a_field_there_and_back_MV_per_cm": {"r²SCAN+rVV10": [13.8, 13.9], "r²SCAN": [14.5, 14.6], "PBEsol": [14.4, 14.5], "LDA": [15.0, 15.8]}, "reversed_state's_energy_meV_per_formula_unit": {"r²SCAN+rVV10": -2.7, "r²SCAN": -2.8, "PBEsol": -2.7, "LDA": -3.0}, "r²SCAN+rVV10": {"polarisation_normal_to_the_film_uC_per_cm2": 40.3, "anions'_mean_travel_against_the_cations_A": 0.747, "effective_charge_of_an_anion_over_that_travel_e": -2.03, "images": {"charge_switched_uC_per_cm2": [0.0, 8.4, 19.4, 33.6, 50.6, 69.4, 88.7, 105.9, 120.2, 131.2, 139.7], "energy_meV_per_formula_unit": [0.0, 8.0, 33.8, 75.5, 119.5, 138.8, 119.2, 75.2, 32.4, 5.5, -2.7], "largest_force_left_eV_per_A": 0.05}}, "top": {"r²SCAN+rVV10": {"a_b_c_A": [5.349, 5.05, 5.061], "angles_deg": [92.2, 91.0, 90.9], "volume_per_cation_site_A3": 34.15, "by_element": {"Ce": {"coordination": 6.4, "bond_A": 2.275, "bader_charge_e": 2.4}, "Zr": {"coordination": 6.0, "bond_A": 2.135, "bader_charge_e": 2.67}, "O": {"coordination": 3.0, "bond_A": 2.127, "bader_charge_e": -1.33}}, "mean_anion_shifts_from_fluorite_A": {"tetragonal_along_a": 0.366, "polar_along_c": 0.631, "antipolar_along_c": 0.63}}, "gap_eV": {"r²SCAN+rVV10": 2.35, "HSE06": 3.92}}}}, "easiest_uniform_route": {"r²SCAN+rVV10": "by the tetragonal structure or with the layers changing roles (within 2 meV)", "r²SCAN": "by the tetragonal structure or with the layers changing roles (within 2 meV)", "PBEsol": "by the tetragonal structure or with the layers changing roles (within 2 meV)", "LDA": "by the tetragonal structure or with the layers changing roles (within 2 meV)", "HSE06": "by the tetragonal structure or with the layers changing roles (within 2 meV)"}, "lowest_free_path_found": {"search": "PET-MAD relaxed 14 paths, towards 3 reversed states. The one that was kept, by its r²SCAN+rVV10 top, began as the route by the tetragonal structure, taken as a moving front. It has 2 high summits in PET-MAD, of which r²SCAN+rVV10 refined 1.", "barrier_meV_per_formula_unit": {"r²SCAN+rVV10": 27.3, "r²SCAN": 26.6, "PBEsol": 26.1, "LDA": 23.0, "HSE06": 26.5}, "note": "Its rows of oxygen are in step at its top, as at a saddle of uniform reversal, though a single atom can lead the motion there.", "r²SCAN+rVV10": {"barrier_eV_per_cell": 0.87, "rows_of_oxygen_at_the_top": {"under a fifth of the way": 0, "on their way": 8, "over four fifths of the way": 0}}, "top": {"r²SCAN+rVV10": {"a_b_c_A": [5.277, 5.124, 5.128], "angles_deg": [90.5, 91.1, 90.9], "volume_per_cation_site_A3": 34.65, "by_element": {"Ce": {"coordination": 7.3, "bond_A": 2.293, "bader_charge_e": 2.42}, "Zr": {"coordination": 6.3, "bond_A": 2.141, "bader_charge_e": 2.69}, "O": {"coordination": 3.2, "bond_A": 2.149, "bader_charge_e": -1.34}}, "mean_anion_shifts_from_fluorite_A": {"tetragonal_along_a": 0.307, "polar_along_c": 0.117, "antipolar_along_c": 0.093}, "mean_stress_in_the_plane_GPa": 1.9}, "gap_eV": {"r²SCAN+rVV10": 2.54, "HSE06": 4.09}}}, "changes": {"from": "ZrO2 with Ce on 6.25% of the cation sites, as a (111) film at 0% biaxial strain", "the barrier to uniform reversal by the tetragonal structure, in meV per formula unit": {"r²SCAN+rVV10": -5.5, "r²SCAN": -5.4, "PBEsol": -4.9, "HSE06": -4.6, "methods_agree_on_the_sign": "yes"}, "the barrier to uniform reversal with the layers changing roles, in meV per formula unit": {"r²SCAN+rVV10": -3.4, "r²SCAN": -3.5, "PBEsol": -3.0, "LDA": -2.4, "HSE06": -3.3, "methods_agree_on_the_sign": "yes"}, "the barrier to uniform reversal across the cation planes, in meV per formula unit": {"r²SCAN+rVV10": 6.5, "r²SCAN": 6.1, "PBEsol": 5.5, "LDA": 6.5, "HSE06": 6.0, "methods_agree_on_the_sign": "yes"}, "the barrier on the lowest free path found, in meV per formula unit": {"r²SCAN+rVV10": -3.5, "r²SCAN": -3.9, "PBEsol": -3.3, "LDA": -2.3, "HSE06": -4.2, "methods_agree_on_the_sign": "yes", "note": "The two paths lead to different reversed states, by different routes, which the methods can rank differently. The two paths differ in kind, as only one has its rows in step at its top."}, "the polarisation that reverses by the tetragonal structure, in μC/cm²": {"r²SCAN+rVV10": -2.6, "r²SCAN": -2.8, "PBEsol": -2.5, "LDA": -2.4, "methods_agree_on_the_sign": "yes"}, "the polarisation that reverses across the cation planes, in μC/cm²": {"r²SCAN+rVV10": 1.7, "r²SCAN": 1.8, "PBEsol": 1.6, "LDA": 1.5, "methods_agree_on_the_sign": "yes"}}, "r²SCAN+rVV10_structure_at_the_top_by_the_tetragonal_structure": {"cell_A": [[10.552, -0.026, -0.063], [-0.131, 10.251, -0.063], [-0.131, -0.026, 10.26]], "fractional_positions": {"Ce": "0.0039 0.0006 0.0159; 0.2476 0.4988 0.2636", "Zr": "0.0057 0.0045 0.5090; 0.9930 0.2518 0.2672; 0.9909 0.2478 0.7609; 0.0053 0.5043 0.0091; 0.0041 0.5042 0.5129; 0.9930 0.7443 0.2612; 0.9956 0.7471 0.7592; 0.2490 0.9991 0.2625; 0.2414 0.0029 0.7574; 0.2575 0.2429 0.0044; 0.2558 0.2431 0.5096; 0.2418 0.5004 0.7604; 0.2590 0.7439 0.0077; 0.2556 0.7496 0.5129; 0.5073 0.0051 0.0092; 0.5079 0.0076 0.5101; 0.4944 0.2498 0.2602; 0.4940 0.2490 0.7605; 0.5067 0.5038 0.0091; 0.5079 0.5099 0.5094; 0.4967 0.7537 0.2618; 0.4939 0.7495 0.7623; 0.7423 0.0042 0.2570; 0.7416 0.9999 0.7574; 0.7557 0.2488 0.0076; 0.7548 0.2457 0.5070; 0.7417 0.5014 0.2583; 0.7407 0.5020 0.7569; 0.7561 0.7432 0.0059; 0.7584 0.7466 0.5054", "O": "0.1543 0.1319 0.1381; 0.1021 0.1294 0.3841; 0.1472 0.1305 0.6328; 0.1099 0.1361 0.8792; 0.0842 0.3843 0.1547; 0.1489 0.3801 0.4145; 0.0813 0.3929 0.6635; 0.1649 0.3911 0.9120; 0.1424 0.6356 0.1304; 0.1033 0.6337 0.3900; 0.1492 0.6318 0.6359; 0.1017 0.6284 0.8822; 0.0955 0.8850 0.1693; 0.1664 0.8934 0.4152; 0.0858 0.8886 0.6562; 0.1625 0.8810 0.9004; 0.4016 0.1123 0.1412; 0.3558 0.1245 0.3882; 0.3971 0.1159 0.6381; 0.3553 0.1130 0.8886; 0.3463 0.3550 0.1479; 0.4056 0.3708 0.4010; 0.3321 0.3574 0.6575; 0.4126 0.3606 0.9029; 0.4025 0.6208 0.1364; 0.3626 0.6303 0.3951; 0.3990 0.6146 0.6424; 0.3537 0.6149 0.8896; 0.3395 0.8598 0.1543; 0.4109 0.8735 0.3990; 0.3378 0.8608 0.6582; 0.4133 0.8590 0.9073; 0.6477 0.1356 0.1373; 0.6043 0.1324 0.3866; 0.6481 0.1340 0.6374; 0.6023 0.1330 0.8872; 0.5879 0.3903 0.1552; 0.6571 0.3868 0.4043; 0.5828 0.3907 0.6553; 0.6610 0.3885 0.9039; 0.6496 0.6340 0.1372; 0.6064 0.6334 0.3857; 0.6489 0.6344 0.6355; 0.6034 0.6322 0.8866; 0.5898 0.8912 0.1560; 0.6623 0.8878 0.4042; 0.5848 0.8906 0.6563; 0.6611 0.8880 0.9055; 0.8913 0.1269 0.1441; 0.8529 0.1159 0.3904; 0.8975 0.1187 0.6365; 0.8500 0.1196 0.8847; 0.8367 0.3685 0.1515; 0.9046 0.3640 0.4039; 0.8342 0.3637 0.6530; 0.9123 0.3586 0.9054; 0.8963 0.6199 0.1364; 0.8550 0.6163 0.3873; 0.8971 0.6189 0.6372; 0.8521 0.6107 0.8892; 0.8414 0.8671 0.1505; 0.9132 0.8597 0.4041; 0.8363 0.8644 0.6510; 0.9038 0.8533 0.8973"}}, "run_times": ["tighter r²SCAN+rVV10 relaxations of the phases in our DFT code, 6 runs (96 atoms): 47 to 217 s each on 8 vCPUs (AMD EPYC, Intel Xeon).", "one route's r²SCAN+rVV10 relaxations and elastic bands in our DFT code, with starts and steps from PET-MAD, 3 runs (96 atoms): 508 to 1,501 s each on 8 vCPUs (AMD EPYC, Intel Xeon).", "a search for paths with PET-MAD, and its r²SCAN+rVV10 saddles in our DFT code, 2 runs (96 atoms): 930 to 1,932 s each on 16 vCPUs (AMD EPYC, Intel Xeon).", "r²SCAN+rVV10 single points in our DFT code, with a search for lower electronic states and Bader charges (96 atoms): 4,052 s on 8 vCPUs (Intel Xeon).", "the phases, bands and saddle relaxed again in r²SCAN, in our DFT code, with steps from PET-MAD (96 atoms): 4,838 s on 8 vCPUs (Intel Xeon).", "tighter r²SCAN relaxations of the phases in our DFT code (96 atoms): 828 s on 8 vCPUs (Intel Xeon).", "r²SCAN single points in our DFT code, with a search for lower electronic states (96 atoms): 2,759 s on 8 vCPUs (Intel Xeon).", "the phases, bands and saddle relaxed again in PBEsol, in our DFT code, with steps from PET-MAD (96 atoms): 2,151 s on 8 vCPUs (Intel Xeon).", "tighter PBEsol relaxations of the phases in our DFT code (96 atoms): 372 s on 8 vCPUs (AMD EPYC).", "PBEsol single points in our DFT code, with a search for lower electronic states (96 atoms): 356 s on 8 vCPUs (AMD EPYC).", "the phases, bands and saddle relaxed again in LDA, in our DFT code, with steps from PET-MAD (96 atoms): 1,926 s on 8 vCPUs (AMD EPYC).", "tighter LDA relaxations of the phases in our DFT code (96 atoms): 195 s on 8 vCPUs (AMD EPYC).", "LDA single points in our DFT code, with a search for lower electronic states (96 atoms): 371 s on 8 vCPUs (AMD EPYC).", "HSE06 single points in our DFT code, with a search for lower electronic states (96 atoms): 95 s on one H100.", "r²SCAN+rVV10 single points in our DFT code, with a search for lower electronic states and Berry phases (96 atoms): 5,140 s on 8 vCPUs (Intel Xeon).", "r²SCAN single points in our DFT code, with a search for lower electronic states and Berry phases (96 atoms): 2,254 s on 8 vCPUs (AMD EPYC 9755).", "PBEsol single points in our DFT code, with a search for lower electronic states and Berry phases (96 atoms): 1,694 s on 8 vCPUs (Intel Xeon).", "LDA single points in our DFT code, with a search for lower electronic states and Berry phases (96 atoms): 2,412 s on 8 vCPUs (Intel Xeon)."]}